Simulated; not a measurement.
{"formula": "FeRh2", "space_group": "P-3m1", "property": "relaxed structure and formation energy", "method": {"name": "r²SCAN", "program": "dft", "known_error": "On magnetic metals in our tests, it missed measured formation enthalpies by 0.08 eV per atom and volumes by 2% on average. Its competing phases and elements may have used any of our builds. Put on one zero, their energies agreed within 0.13 meV per atom in nine of ten, but about one magnetic run in fifty ended in another state."}, "notes": ["A learned potential took the relaxation's first steps, and DFT finished it. No distortion of lower symmetry was looked for, except any that an order of spins or orbitals brings, so the crystal may be unstable against one.", "The hull is built from a list of measured and predicted phases of these elements, in the same method. Most of those were relaxed by a learned potential and then loosely by DFT, which in a few left the potential's cell as it was.", "In our tests the cohesive energies of 22 transition metals missed by 0.4 eV per atom on average, and a compound carries its elements' errors in proportion.", "The states at the Fermi level are averaged over about 0.1 eV.", "The formation energy is relative to ferromagnetic bcc Fe and fcc Rh.", "r²SCAN puts the magnetic metals Cr, Fe and Co too low in energy beside many of their compounds, so one that has been made can seem unstable, most of all where that element is among its competing phases. In our tests, the formation energies of CoSb, Co₂P, Zr₂Co, HfCo₂, FeGe, FeSi and Cr₃Si lay about 0.1 to 0.2 eV per atom above measured ones, but those of Pt's alloys with Cr or Fe (CrPt₃, FePt, FePt₃ and Fe₃Pt) lay about as far below.", "r²SCAN can give a metal moments that are too large, or that the real one lacks, and can choose the wrong order."], "values": {"formation_energy_eV_per_atom": -0.052, "energy_above_hull_meV_per_atom": 108, "cohesive_energy_eV_per_atom": 5.23, "band_gap_eV": 0.0, "states_at_fermi_level_per_eV_per_atom": 1.11, "unenhanced_sommerfeld_coefficient_mJ_per_K2_per_mol_of_atoms": 2.61, "density_g_per_cm3": 10.78, "volume_Å3_per_atom": 13.44, "magnetic_order": "antiferromagnetic", "kind_of_order_is_decided_in_this_method": true, "net_moment_μB_per_formula_unit": 0.0, "dimensions_of_bonding": 3, "is_polar": false, "nearest_neighbours_Å": {"Fe–Rh": 2.57}, "neighbours": {"Fe": "6 Rh at 2.57 Å and 6 Fe at 2.70 Å [cuboctahedron]", "Rh": "3 Fe at 2.57 Å and 9 Rh (6 at 2.70 and 3 at 2.78 Å) [cuboctahedron]"}, "lowest_mixture_of_other_formulas": [{"formula": "FeRh", "space_group": "Pm-3m", "share_of_atoms": 0.556, "formation_energy_eV_per_atom": -0.235, "structure_is_from": "the Materials Project"}, {"formula": "FeRh7", "space_group": "Fm-3m", "share_of_atoms": 0.444, "formation_energy_eV_per_atom": -0.065, "structure_is_from": "Alexandria"}], "energy_above_that_mixture_meV_per_atom": 108}, "structure": {"cell": {"a": 2.697, "c": 6.4}, "sites": [["Fe", "1a", 0, 0, 0], ["Rh", "2d", "1/3", "2/3", 0.3199]], "relaxed_in": "r²SCAN", "before_relaxation": {"source": "a calculated one from the Alexandria database", "space_group": "P-3m1", "cell": {"a": 2.693, "c": 6.472}, "sites": [["Fe", "1a", 0, 0, 0], ["Rh", "2d", "1/3", "2/3", 0.322]]}}, "notes_on_the_results": {"notes": ["Another structure of this formula, one from Alexandria in space group Cmmm, lies 48 meV per atom below the crystal. That structure has a formation energy of −0.099 eV per atom and 13.4 Å³ per atom, and is listed with 6 atoms in its primitive cell. On its own mesh of k-points, that structure's gap is zero in r²SCAN."]}, "run_times": {"relaxation_and_ground_state": ["The learned potential PET-OMat, first guess at the structure, which DFT may not use (3 atoms): 8 s on 4 vCPUs (Intel Xeon).", "r²SCAN single point, 9 runs: from 4 s (3 atoms, 882 k-points, light settings) to 19 s (6 atoms, 1,296 k-points, spin-polarised) on 4 vCPUs (Intel Xeon), summing to 95 s.", "r²SCAN single point, 3 runs (12 atoms, 288 k-points, spin-polarised, light settings): 9 to 23 s each on 16 vCPUs (Intel Xeon), summing to 45 s.", "r²SCAN relaxation (3 atoms, 1,125 k-points, spin-polarised, 5 steps): 11 s on 4 vCPUs (Intel Xeon).", "r²SCAN relaxation, 4 runs (spin-polarised): from 8 s (6 atoms, 576 k-points, 5 steps) to 28 s (12 atoms, 216 k-points, 6 steps) on 16 vCPUs (Intel Xeon), summing to 64 s.", "r²SCAN single point with band energies (6 atoms, 1,296 k-points, bands at 308 k-points, spin-polarised): 11 s on 16 vCPUs (Intel Xeon).", "Together these used 40 vCPU-minutes."]}}